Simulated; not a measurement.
{"material": "amorphous W₇₂Ti₂₈", "nominal_atomic_percent": {"Ti": 28.0, "W": 72.0}, "how_its_cells_were_made": "The learned potential PET-MAD-S 1.6 cooled 6 melts of about 100 atoms (starting temperature 2800 to 3300 K) at 23 to 210 K/ps, with its pressure corrected to DFT's, to 45% of their starting temperature, and then to 300 K in a few ps. VASP, in r²SCAN at one k-point, without spin, then relaxed each glass's atoms and volume at 0 K. So fast a quench leaves more disorder than a real glass has, and the composition may really crystallise or unmix.", "cell": "Number 1 of 5. One cell's values scatter about the glass's.", "atoms_in_the_cell": {"Ti": 28, "W": 72}, "structure": {"method": "A learned potential's quench, relaxed in r²SCAN by VASP.", "cubic_cell_side_angstrom": 11.802, "positions_angstrom": {"Ti": [[4.6, 6.9, 1.6], [11.53, 6.88, 6.89], [2.84, 5.66, 6.43], [8.59, 2.09, 5.89], [3.55, 3.76, 4.44], [9.73, 6.61, 11.41], [5.05, 6.37, 4.82], [6.87, 7.76, 11.79], [11.07, 9.68, 6.07], [7.89, 3.8, 7.92], [10.87, 1.87, 11.34], [6.09, 0.75, 11.13], [1.59, 8.03, 5.02], [6.51, 4.24, 5.53], [1.72, 4.09, 10.63], [3.54, 11.22, 11.74], [8.2, 3.59, 3.21], [0.59, 2.11, 8.77], [9.25, 10.52, 8.48], [9.14, 3.97, 0.52], [10.21, 5.15, 2.74], [4.06, 8.64, 3.92], [3.51, 1.98, 2.2], [0.92, 11.39, 1.34], [8.23, 0.6, 3.59], [6.36, 9.85, 7.73], [10.71, 2.16, 2.15], [11.79, 9.5, 3.15]], "W": [[1.55, 10.75, 5.2], [7.57, 10.47, 1.39], [1.52, 3.0, 6.1], [11.42, 0.85, 6.43], [7.54, 5.76, 1.45], [9.84, 1.42, 8.54], [9.01, 8.19, 6.6], [5.57, 7.47, 9.26], [0.32, 6.88, 2.29], [2.04, 0.57, 10.13], [10.76, 0.03, 4.05], [1.09, 3.74, 2.97], [6.24, 0.42, 5.99], [6.55, 8.82, 5.4], [10.82, 8.56, 9.11], [4.05, 8.32, 11.19], [3.17, 3.48, 8.63], [2.09, 6.6, 0.18], [10.79, 2.9, 4.57], [10.47, 4.08, 9.84], [5.14, 5.14, 7.88], [10.52, 7.41, 4.41], [0.91, 4.88, 8.07], [0.49, 5.32, 4.94], [2.4, 8.82, 1.62], [2.94, 6.61, 9.26], [1.42, 2.09, 0.7], [6.28, 10.02, 10.37], [2.56, 0.77, 7.27], [8.67, 0.03, 10.76], [8.18, 2.56, 10.39], [11.79, 4.53, 0.59], [11.59, 8.76, 0.39], [5.64, 0.61, 1.84], [0.33, 6.6, 10.01], [3.12, 4.43, 1.3], [8.91, 9.58, 3.9], [5.49, 4.71, 2.83], [1.68, 8.47, 7.78], [3.84, 0.98, 4.82], [5.7, 3.03, 9.53], [1.33, 1.28, 3.94], [4.79, 2.53, 6.82], [7.07, 6.62, 7.08], [3.97, 10.44, 6.1], [9.37, 8.05, 1.9], [5.08, 9.68, 1.38], [7.21, 0.87, 8.41], [3.16, 10.92, 3.01], [3.67, 9.82, 8.93], [6.64, 8.18, 2.79], [9.11, 9.37, 11.23], [8.09, 8.03, 9.24], [2.68, 6.21, 3.31], [4.33, 7.92, 6.91], [10.04, 11.08, 1.48], [7.43, 5.3, 10.14], [6.03, 2.26, 3.79], [11.27, 11.06, 10.58], [10.68, 3.56, 7.11], [1.62, 9.33, 10.52], [5.95, 10.77, 3.82], [6.21, 3.45, 0.59], [9.6, 6.0, 8.45], [3.88, 2.34, 11.28], [4.67, 5.3, 10.98], [0.63, 10.92, 8.16], [9.32, 5.17, 5.69], [7.9, 6.53, 4.2], [8.19, 1.5, 1.12], [4.57, 0.54, 8.96], [8.56, 11.1, 6.0]]}}, "density": {"method": "The volume that VASP's r²SCAN gave after the learned potential's quench.", "known_error": "Against 31 measured amorphous metals it was 3% high on average, and its root-mean-square error in a change was 9%.", "g_per_cm3": 14.7}, "resistivity": {"method": "Calculated by the Kubo–Greenwood formula, in r²SCAN without spin, by our plane-wave PAW DFT code, at 500 eV on a shifted 3×3×3 mesh. The formula's delta function is broadened to a half-width of 0.1 eV at 1/e of its height. The conductivity is averaged over the axes. The structure is VASP's relaxed one, with no thermal motion, so the temperature enters only by the Fermi function. Spin–orbit coupling, localisation beyond the cell, and a real sample's impurities, voids and surfaces are left out.", "known_error": "It narrowly missed our bar on 93 measured amorphous metals with under 40% of Mn, Fe and Co. It was about 10% low on average, and the root-mean-square error of the logarithm was 26% (32% among films), against 53% for one constant. By a split made afterwards, the 71 that are based on transition metals give 21% against 28%, with 83% of clearly different pairs in the right order, where our bar is 85%. All ten that measure over 300 µΩ cm came out at 0.4 to 0.7 of that. Only one of the 93 held nitrogen, and none was a boride or phosphide of an early transition metal.", "cautions": ["Some of these results are doubtful; see the notes after them."], "at_300_k_microohm_cm": 138.0, "at_other_broadenings_microohm_cm": {"0.05 eV": 139.0, "0.2 eV": 141.0, "0.4 eV": 137.0}, "notes_on_the_results": {"cautions": ["In this cell, Bragg reflections are stronger than in most of our glasses, and such partial order can lower the resistivity.", "Among the checked alloys that were calculated at 100 to 200 µΩ cm, one constant did as well as this method (22%), so a small difference from another such alloy may not be real."]}}, "density_of_states": {"method": "Our sums over the same levels, in r²SCAN without spin, by our plane-wave PAW DFT code, each broadened by exp(−x²/s²) with s = 0.15 eV, and counting both spins.", "known_error": "It wasn't checked against measurements. A measured Sommerfeld coefficient is larger than the bare one, by the electrons' coupling to vibrations and spins.", "at_the_fermi_level_per_ev_and_atom": 0.83}, "run_times": ["r²SCAN ground state and Kubo–Greenwood sums in our DFT code (100 atoms): 351 s on 16 vCPUs (AMD EPYC)."]}